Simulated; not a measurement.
{"formula": "In0.622Al0.378As", "space_group": "F-43m", "property": "random alloy", "of": {"alloy": "In1-xAlxAs", "x": 0.378}, "method": {"name": "r²SCAN+rVV10 on a special quasirandom cell of 90 atoms, at 0 K and without the entropy of mixing; the gap is HSE06's without spin–orbit coupling, self-consistent on one k-point, plus what a dense mesh adds in the end members, and with degenerate band edges averaged", "program": "The DFT code, and icet 4.0 for the arrangement", "known_error": "In our tests on 14 alloys of tetrahedral semiconductors, the gap (with spin–orbit coupling, where that was calculated) was on average 0.2 eV narrower than the measured one (mostly at low temperature); outside the nitrides the bowing was on average 0.1 eV off, and usually too small; and six alloys' interaction parameters lay on average 0.03 eV from those fitted to phase diagrams, usually above."}, "notes": ["The gap with spin–orbit coupling is HSE06's, less the 0.10 eV that the coupling takes from the end members' gaps in r²SCAN+rVV10, in proportion.", "The distances are means over each shared site's 4 nearest atoms.", "The formation energy is relative to fcc Al, fcc In and grey As.", "Our list of phases has no other structure of this formula, so none was compared."], "values": {"band_gap_eV": 1.27, "band_gap_with_spin_orbit_eV": 1.17, "gap_type": "direct", "valence_top_at": "Γ", "conduction_bottom_at": "Γ", "bowing_at_this_x_eV": 0.43, "end_members_gaps_in_this_structure_eV": {"InAs": 0.43, "AlAs": 2.08}, "mixing_energy_meV_per_atom": 10.2, "interaction_parameter_eV_per_shared_site": 0.087, "formation_energy_eV_per_atom": -0.444, "density_g_per_cm3": 5.02, "volume_Å3_per_atom": 25.9, "volume_above_vegards_law_percent": -0.4, "mean_nearest_neighbour_distances_Å": {"In–As": 2.62, "Al–As": 2.47}}, "structure": {"cell": {"a": 5.917}, "sites": [[{"In": 0.622, "Al": 0.378}, "4a", 0, 0, 0], ["As", "4c", 0.25, 0.25, 0.25]], "relaxed_in": "r²SCAN+rVV10", "starting_structure": "one between the relaxed InAs and AlAs, both begun in the structure of InAs, which is a measured one from the Crystallography Open Database"}, "ground_state": {"method": "r²SCAN+rVV10", "program": "dft", "energy_above_hull_meV_per_atom": 10}, "notes_on_the_results": {"notes": ["The bowing is of the gap at Γ, which is 0.43 eV in InAs and 2.93 in AlAs.", "The structure is the supercell's average, in InAs's symmetry, and the atoms lie up to 0.23 Å from its sites. A learned potential took the relaxation's first steps, and DFT finished it."]}, "run_times": {"this_property": ["The learned potential PET-MAD, first guess at the structure, which DFT may not use, 2 runs (2 atoms): 10 to 11 s each on 4 vCPUs.", "r²SCAN+rVV10 single point, 8 runs (2 atoms): from 2 s (6×6×6 k-mesh, light settings) to 12 s (6×6×6 k-mesh, spin-polarised) on 4 vCPUs, summing to 38 s.", "r²SCAN+rVV10 relaxation, 2 runs (2 atoms, 4 steps): 3 s (6×6×6 k-mesh) and 22 s (12×12×12 k-mesh) on 4 vCPUs.", "r²SCAN+rVV10 relaxation (90 atoms, 2×2×2 k-mesh, 4 steps): 22 min on 16 vCPUs (AMD EPYC).", "r²SCAN+rVV10 single point with band energies, 9 runs (2 atoms): from 1 s (6×6×6 k-mesh, bands at 12 k-points) to 5 s (7×7×7 k-mesh, bands at 8 k-points) on 4 vCPUs, summing to 22 s.", "r²SCAN+rVV10 single point with band energies (90 atoms, 1 k-point, bands at 5 k-points): 5.2 min on 16 vCPUs (Intel Xeon).", "The learned potential PET-MAD, relaxations of the shaken end members, with the choice of their supercell (90 atoms): 28 s on 4 vCPUs (Intel Xeon).", "HSE06 single point with band energies, 4 runs (2 atoms, bands at 3 k-points): from 7 s (45 k-points) to 27 s (7×7×7 k-mesh) on 16 vCPUs (AMD EPYC), summing to 64 s.", "icet and the learned potential PET-MAD, search for a special quasirandom structure, and its relaxation to start DFT from (90 atoms): 25 s on 4 vCPUs (Intel Xeon).", "r²SCAN+rVV10+SOC single point with band energies, 2 runs (2 atoms, 45 k-points, bands at 3 k-points): 5 to 7 s each on 4 vCPUs (AMD EPYC).", "HSE06 single point with unfolded bands (90 atoms, 1 k-point, bands at 2 k-points): 11 min on 32 vCPUs (AMD EPYC).", "Together these used 13 vCPU-hours.", "Its runs, timed or not, include those on its pure end members."]}}